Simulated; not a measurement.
{"formula": "CsLiSO4", "space_group": "Pnma", "property": "point defect", "of": {"defect": "Zn on Li's site"}, "method": {"name": "HSE06 supercell at one k-point, with the atoms held where r²SCAN left them after a search in PBEsol, and corrected for its size", "program": "VASP 6.6.1, with our DFT code for the band gap and the permittivities, and pydefect 0.10.1 for the correction"}, "notes": ["Only the nearest neighbours are listed, so longer bonds may be left out.", "The remaining notes are on the crystal's structure and ground state.", "The gap in r²SCAN is typically 20 to 30% too narrow, by our tests."], "caution": "Some of these results are doubtful; see the notes after them.", "values": {"host_band_gap_eV": 7.13, "stable_charges": [1, -1], "transition_levels": [{"charges": "+1/-1", "above_valence_band_eV": 4.98, "below_conduction_band_eV": 2.15}]}, "structure": {"cell": {"a": 8.659, "b": 5.456, "c": 9.567}, "sites": [["Cs", "4c", 0.0034, 0.25, 0.2184], ["Li", "4c", 0.3204, 0.25, 0.9171], ["S", "4c", 0.2091, 0.25, 0.5798], ["O", "4c", 0.0391, 0.25, 0.5783], ["O", "4c", 0.2653, 0.25, 0.7255], ["O", "8d", 0.2316, 0.5291, 0.0071]], "relaxed_in": "r²SCAN", "starting_structure": "a measured one from the Crystallography Open Database"}, "ground_state": {"method": "r²SCAN", "program": "our DFT code", "energy_above_hull_meV_per_atom": 0, "magnetic_order": "none"}, "notes_on_the_results": {"notes": ["The perfect crystal gains by a distortion that a defect or a carrier set off in another calculation, so it is probably unstable at 0 K, and these numbers are for the undistorted form.", "Charges from +1 to −1 were calculated, in a supercell of 56 atoms whose images lie 10.2 Å apart. There, at one mean-value k-point, away from Γ, VASP relaxed twelve defect structures with PBEsol, and then, with r²SCAN, the best at each charge that the defect held. A relaxation stops, often at its first step in the second functional, once it is predicted to gain under 4 meV more in the first or 8 meV in the second, and that gain is counted. One that runs out of steps may have up to 50 meV left. The size correction (after Kumagai and Oba) uses a static permittivity taken as 6.2 to 8.7 by axis. In our DFT code's perturbation theory with r²SCAN a polar vibration is imaginary, at 39i cm⁻¹, so the crystal has no static permittivity of its own, and that vibration is taken as real and very soft.", "VASP then ran HSE06 on three of the defect's structures and on the perfect cell, with the atoms held. Those are the states that were stable in r²SCAN or might become so, and the hybrid hasn't tested any other charge. The valence-band top is the perfect cell's highest level, moved by r²SCAN's step from its k-point to the true top, and the gap of 7.1 eV is HSE06's by our DFT code.", "As the Fermi level rises through the gap, the defect's charge goes from +1 to −1. (+1/−1) lies 4.98 eV above the valence-band top and 2.15 eV below the conduction-band bottom. It takes more than one electron at once (negative U), and there the charge 0 lies 0.37 eV higher.", "Counting from the valence-band top, the study from r²SCAN's energies, in the same gap, has (+1/−1) at 4.97 eV.", "At a charge of +1, it has 4 O at 1.92 to 1.95 Å, where Li had 4 O at 1.90 Å. At a charge of −1, it has 3 O at 2.61 to 2.67 Å, where Li had 4 O at 1.90 Å (of which 1 O is now 3.36 Å away), and lies 1.5 Å off the site, and 4 O atoms have moved 0.9 to 1.2 Å off their sites.", "At a charge of 0 and −1 at least one starting structure didn't settle, or rearranged the whole cell, and is left out.", "HSE06 often makes so wide a gap too narrow, by a few tenths of an eV or, in the widest, by over 2 eV, so levels may lie further from one edge or both than is given, and one just inside the true gap may be missed.", "Another form of this crystal is 1 meV per atom lower, so this one may be unstable to a distortion that this supercell can't hold."], "on_the_method": {"known_error": "Twenty donors' levels were 0.13 eV from measured ones on average, but the eight deeper than 0.1 eV were 0.3 off and the worst 1.2."}}, "run_times": {"this_property": ["Our DFT code, r²SCAN single point (28 atoms, 24 k-points): 15 s on 4 vCPUs (AMD EPYC).", "Our DFT code, HSE06 single point (28 atoms, 18 k-points): 75 s on 16 vCPUs (AMD EPYC).", "Our DFT code, r²SCAN single point with band energies (28 atoms, 54 k-points, bands at 4 k-points): 20 s on 4 vCPUs (AMD EPYC).", "Our DFT code, r²SCAN DFPT Γ-point phonons, permittivity and Born charges with their ground state (28 atoms, 24 k-points, further k-points of its own for the field's response): 76 s on 16 vCPUs (AMD EPYC).", "pydefect, finite-size charge corrections, 15 runs: 2 to 3 s each on 4 vCPUs, summing to 32 s.", "Its runs, timed or not, include those on the perfect crystal, and the semilocal search for the defect's structures."]}}